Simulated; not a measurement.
{"formula": "Ba4AgGa", "space_group": "P4/mmm", "property": "orbital make-up of the electronic states", "method": {"name": "r²SCAN+rVV10, with Löwdin's projections of the states", "program": "our DFT code", "known_error": "In our tests on 61 crystals, our DFT code and VASP agreed within 0.05 eV on a centre and 1 point on a share nine times in ten, but another choice of orbitals often changes a share by 10 to 60% of itself, and typically moves a centre by 0.1 eV, or by 0.3 for an early metal's d and 0.7 for a metal's p."}, "notes": ["Our DFT code projects the states on free atoms' orbitals, made orthogonal by Löwdin's method, and our own script averages over energy, so counts and shares are approximate.", "A shell's centre is the mean energy of the middle 80% of its filled states, over all its element's atoms, and its marks are the means around their 10% and 90% points. Its count includes its share of the bonds, so a formally empty shell has one too.", "Energies are from the Fermi level, and states are counted down to −12 eV, or −17 for Ba 5p, Ga 4s and Ga 4p. A shell may have gaps between its marks, so its centre is a mean and needn't be a level. Weight in a distant band can pull a mark far out, and the centre too.", "Densities of states are of both spins, and are converged to about 5%, except beside narrow peaks and in dips. Those at the Fermi level are averaged over about 0.1 eV, so beside a steep edge they take in its tail.", "The rest of the states lies in shells that aren't named, such as most elements' outer s, or in no orbital, as between the atoms. Most metals' empty p shells aren't projected on, so their neighbours' counts and shares take in part of that weight.", "The empty d shell of Ba is projected on for the shares, and not for the counts.", "The d shell of Ba is wide enough to take in part of the neighbours' states, so its weight at the Fermi level can be too high.", "These states are calculated without spin–orbit coupling, which would split Ba 5p.", "The remaining notes are on the crystal's structure and ground state.", "r²SCAN+rVV10 can give a metal moments that are too large, or that the real one lacks, and can choose the wrong order."], "values": {"filled_shells": {"Ba 5p": {"electrons_per_atom": 6.0, "centre_eV": -14.34, "lower_mark_eV": -14.7, "upper_mark_eV": -14.0}, "Ag 4d": {"electrons_per_atom": 9.9, "centre_eV": -4.79, "lower_mark_eV": -4.9, "upper_mark_eV": -4.7}, "Ga 4s": {"electrons_per_atom": 1.7, "centre_eV": -5.59, "lower_mark_eV": -6.1, "upper_mark_eV": -4.0}, "Ga 4p": {"electrons_per_atom": 2.9, "centre_eV": -1.01, "lower_mark_eV": -4.5, "upper_mark_eV": -0.3}}, "states_at_the_fermi_level_per_eV_per_atom": 0.73, "mean_states_per_eV_per_atom_in_ranges_from_the_fermi_level": {"−1.5 to 0 eV": 0.81, "−0.3 to 0 eV": 0.89, "0 to 0.3 eV": 0.76, "0 to 1.5 eV": 1.16}, "shares_at_the_fermi_level_percent": {"Ba 5d": 62, "Ga 4p": 16, "Ga 4s": 1, "Ag 4d": 1, "the rest": 19}, "states_at_the_fermi_level_per_eV_per_atom_of_its_element": {"Ba 5d": 0.68, "Ag 4d": 0.029, "Ga 4s": 0.051, "Ga 4p": 0.72}}, "structure": {"cell": {"a": 4.11, "c": 15.22}, "sites": [["Ba", "2g", 0, 0, 0.3761], ["Ba", "2h", 0.5, 0.5, 0.1264], ["Ag", "1a", 0, 0, 0], ["Ga", "1d", 0.5, 0.5, 0.5]], "relaxed_in": "r²SCAN+rVV10", "starting_structure": "a calculated one from the Alexandria database"}, "ground_state": {"method": "r²SCAN+rVV10", "program": "our DFT code", "energy_above_hull_meV_per_atom": 14, "magnetic_order": "antiferromagnetic"}, "notes_on_the_results": {"notes": ["Within 1.5 eV of the Fermi level the density of states, per eV and atom and averaged over about 0.1 eV, is highest (1.59) at +1.25 eV. Within 1.5 eV of the Fermi level it is lowest (0.53) at the lower end of that range."]}, "run_times": {"this_property": ["Our DFT code, r²SCAN+rVV10 single point with density of states, 2 runs (12 atoms, 243 k-points, 768-point k-mesh for the density of states, spin-polarised): 84 to 97 s each on 16 vCPUs (AMD EPYC).", "Of these, the runs added for the analysis of the shells (methods run: r²SCAN+rVV10) used 22 vCPU-minutes.", "Of these, the runs added for the analysis of the Fermi level (methods run: r²SCAN+rVV10) used 26 vCPU-minutes.", "A calculation may also rest on runs that weren't added for it."]}}